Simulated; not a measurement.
{"formula": "Mg6Se5S", "space_group": "C2/m", "property": "point defect", "of": {"defect": "interstitial H"}, "method": {"name": "r²SCAN supercell at one k-point, searched from several starting structures in PBEsol, corrected for its size, and set against HSE06's band edges", "program": "VASP 6.6.1, with our DFT code for the band edges and the permittivity, and pydefect 0.10.1 for the correction", "known_error": "This sort of defect wasn't checked systematically, but donors' levels deeper than 0.1 eV were 0.4 eV from measured ones on average, and anion vacancies' 0.6 eV; formation energies were 0.5 eV off for Schottky and Frenkel pairs, nearly all in halides, and a like calculation of neutral oxygen vacancies was 0.8 eV off."}, "notes": ["Charges from +1 to −1 were calculated, in a supercell of 48 atoms whose images lie 10.2 Å apart. There, at one mean-value k-point, away from Γ, VASP relaxed eleven defect structures with PBEsol, and then, with r²SCAN, the best at each charge that the defect held. A relaxation stops, often at its first step in the second functional, once it is predicted to gain under 4 meV more in the first or 8 meV in the second, and that gain is counted. One that runs out of steps may have up to 50 meV left. The size correction (after Kumagai and Oba) uses a static permittivity of 17.1 to 17.2 by axis.", "Aligned by the mean electrostatic potential, HSE06's valence-band top lies 0.34 eV below r²SCAN's, and its conduction-band bottom 0.10 eV below r²SCAN's, whose gap is 2.54 eV with the supercell's settings. Unless it is said below, a deep level stays put while those edges move, so its depth changes by that edge's shift.", "H₂ is taken as no richer than at 1000 K and 1 bar, and all else is at 0 K. Steam and hydrogen's other gaseous compounds are counted only as solids at 0 K, so in a crystal that hydrogen reduces easily the true formation energy is higher.", "Only its likeliest places were calculated, so a lower one may have been missed. Only the nearest neighbours are listed, so longer bonds may be left out. HSE06 often makes so wide a gap too narrow, by a few tenths of an eV or, in the widest, by over 2 eV, so levels may lie further from one edge or both than is given, and one just inside the true gap may be missed. The edges' error also passes into the formation energies of charged states, and of those with a shallow or localised carrier.", "The remaining notes are on the crystal's structure and ground state.", "The gap in r²SCAN is typically 20 to 30% too narrow, by our tests."], "caution": "Some of these results are doubtful; see the notes after them.", "values": {"host_band_gap_eV": 2.78, "stable_charges": null, "transition_levels": [{"charges": "+1/0", "above_valence_band_eV": null, "below_conduction_band_eV": null}, {"charges": "0/-1", "above_valence_band_eV": null, "below_conduction_band_eV": null}], "formation_energy_with_fermi_level_at_valence_band_top_eV": {"+1": 0.57, "0": null, "-1": 5.03}, "formation_energy_with_fermi_level_in_mid_gap_eV": null, "growth_for_these_energies": {"favours_the_defect": "most", "chemical_potentials_from_elements_at_0_K_eV": {"H": -0.71}, "in_equilibrium_with": ["H₂ gas at 1000 K and 1 bar"]}, "unpaired_electrons": {"+1": 0, "0": 1, "-1": 0}}, "structure": {"cell": {"a": 6.65, "b": 11.519, "c": 6.648, "beta": 109.47}, "sites": [["Mg", "4i", 0.2573, 0, 0.7463], ["Mg", "8j", 0.2447, 0.3375, 0.7469], ["Se", "2a", 0, 0, 0], ["Se", "4g", 0, 0.3331, 0], ["Se", "4h", 0, 0.1669, 0.5], ["S", "2d", 0, 0.5, 0.5]], "relaxed_in": "r²SCAN", "starting_structure": "a calculated one from the Alexandria database"}, "ground_state": {"method": "r²SCAN", "program": "our DFT code", "energy_above_hull_meV_per_atom": 16, "magnetic_order": "none"}, "notes_on_the_results": {"notes": ["At a charge of +1, it has 1 S at 1.39 Å. At a charge of −1, it has 3 Mg at 1.87 to 2.01 Å. At a charge of 0 the defect has the localised electron. 32% of its orbital is on one S, with 24% on one H and 15% on one Se nearby. The S's bond to H, of 1.39 Å, lengthens by 0.37 Å, and its 6 bonds to Mg, of 2.76 to 3.04 Å, change by between −0.23 and +0.20 Å. The S moves 0.26 Å relative to those neighbours.", "The following capture's numbers are only for information, and aren't settled, since the energy of one of its two charges isn't. At a charge of 0 the defect can capture a hole from the valence-band top, which frees 2.13 eV. The atoms then move, by 3.6 amu^½ Å in mass-weighted distance, and give 1.57 eV to phonons, so the emission peaks at 0.57 eV. Of that relaxation, 0.22 eV is the correction for the cell's size, mostly for the ions' polarisation beyond it. The motion and its forces are only those within the cell. By the forces that set off that motion, the phonons' mean energy is 101 meV, and so the Huang–Rhys factor is 16. That makes the band 0.94 eV wide at half its height in the cold, and 0.96 eV at 300 K. The two states' parabolas cross 0.05 eV up, which is the classical barrier to capture without light. Any error in HSE06's gap passes into these energies.", "At a charge of 0 the electron is loosely trapped. In our tests such ones came out up to 1.1 eV deeper than in HSE06, so that charge's energy and levels aren't settled. That charge may be the lowest in mid-gap, so the energy there isn't settled.", "These numbers aren't settled, and are only for information. The charges that came out stable are +1, 0 and −1. With the Fermi level at the valence-band top, the formation energy came out at 2.70 eV at a charge of 0. A localised carrier's energy is from an orbital of the distorted cell without it, and moves with its band edge from r²SCAN to HSE06. Counted from the valence-band top, the runs put the level (+1/0) at 2.13 eV and the level (0/−1) at 2.33 eV. In mid-gap the formation energy came out at 1.96 eV."]}, "run_times": {"this_property": ["Our DFT code, r²SCAN single point (12 atoms, 36 k-points): 6 s on 4 vCPUs (AMD EPYC).", "Our DFT code, HSE06 single point with band energies (12 atoms, 36 k-points, bands at 2 k-points): 66 s on 16 vCPUs (AMD EPYC).", "Our DFT code, r²SCAN single point with band energies (12 atoms, 100 k-points, bands at 4 k-points): 13 s on 4 vCPUs (AMD EPYC).", "Our DFT code, r²SCAN DFPT Γ-point phonons, permittivity and Born charges with their ground state (12 atoms, 4×4×4 k-mesh, further k-points of its own for the field's response): 51 s on 16 vCPUs (AMD EPYC).", "pydefect, finite-size charge corrections, 16 runs: 2 s each on 4 vCPUs, summing to 32 s.", "Its runs, timed or not, include those on the perfect crystal, and any on an element, but not those behind its hull of competing phases."]}}